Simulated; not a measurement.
{"formula": "LaAu3F12", "space_group": "R-3c", "property": "effective masses", "method": {"name": "r²SCAN without spin–orbit coupling or phonons, as the bare bands' conductivity masses, averaged over each edge's carriers at 300 K", "program": "The DFT code and BoltzTraP2 26.3.1"}, "notes": ["A carrier's mass is the harmonic mean over directions.", "The distance to the next band is the least at one k-point, among the states within 0.1 eV of the edge.", "Spin–orbit coupling on its heavy atoms can change the masses markedly.", "Coordinates of k are in the reciprocal axes of the conventional cell.", "The remaining notes are on the crystal's structure and ground state.", "In our tests on compounds of Rh, Ir, Pd, Pt or Au with oxygen or a halogen, the gap in r²SCAN was typically 30 to 50% narrower than HSE06's, which may itself be too wide.", "With spin–orbit coupling a gap in r²SCAN is usually too narrow, so it needn't be nearer the real one than the gap without."], "caution": "Some of these results are doubtful; see the notes after them.", "values": {"electron_mass_mₑ": 8.9, "electron_masses_by_direction_mₑ": {"in the ab plane": 12, "along c": 6.0}, "electron_density_of_states_mass_mₑ": 16, "effective_density_of_conduction_states_at_300_K_per_cm3": 1.7e+21, "conduction_bottom_at": "Γ", "distance_to_the_next_conduction_band_eV": 0.0, "hole_mass_mₑ": 14, "hole_masses_by_direction_mₑ": {"in the ab plane": 18, "along c": 10}, "hole_density_of_states_mass_mₑ": 14, "effective_density_of_valence_states_at_300_K_per_cm3": 1.3e+21, "valence_top_at": "Γ", "distance_to_the_next_valence_band_eV": 0.0}, "structure": {"cell": {"a": 10.636, "c": 16.287}, "sites": [["La", "6a", 0, 0, 0.25], ["Au", "18e", 0.4118, 0, 0.25], ["F", "18e", 0.2283, 0, 0.25], ["F", "18e", 0.5909, 0, 0.25], ["F", "36f", 0.0146, 0.1629, 0.8614]], "relaxed_in": "r²SCAN", "starting_structure": "a calculated one from the Open Quantum Materials Database"}, "ground_state": {"method": "r²SCAN", "program": "dft", "energy_above_hull_meV_per_atom": 0, "magnetic_order": "none"}, "notes_on_the_results": {"notes": ["With spin–orbit coupling the conduction bottom is at a point near k = (0.42, 0.42, 0), so the electrons' masses may differ from these.", "With spin–orbit coupling the valence top is at a point near k = (0, 0, 0.25), so the holes' masses may differ from these.", "The remaining notes are on the crystal's structure and ground state.", "The crystal's relaxation moved far from the starting structure.", "The ground state's band edges weren't searched for again with spin–orbit coupling, so its gap with that may be too wide."], "on_the_method": {"known_error": "We have no test on bands as narrow as its electrons' and holes', whose masses depend strongly on the functional, and whose real carriers often hop as small polarons."}}, "run_times": {"this_property": ["r²SCAN single point with band energies, 5 runs (32 atoms, 3×3×3 k-mesh): from 10 s (bands at 16 k-points) to 73 s (bands at 320 k-points) on 16 vCPUs, summing to 3.7 min.", "BoltzTraP2, band interpolation and Boltzmann transport (32 atoms, 18 bands, 278 irreducible k-points): 7 s on 4 vCPUs (AMD EPYC).", "Together these used 59 vCPU-minutes."]}}